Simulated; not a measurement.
{"formula": "Sc4Pd5Zn", "space_group": "P4/mmm", "property": "optical response and colour of a metal", "method": {"name": "r²SCAN", "program": "dft", "known_error": "In our tests on 21 metals, its reflectance near 633 nm missed the measured one by 4 percentage points in the median, but by 19 to 28 in copper, TiN and AuAl₂, and in an earlier test by 38 in VN."}, "notes": ["The spectrum is that of independent particles, without local fields or spin–orbit coupling. The free electrons' damping isn't calculated, but taken as 0.1 eV. The transitions between bands are smeared by 0.1 eV, and their lifetimes, which would smooth peaks and dips, are left out.", "A reflectance is a flat surface's at normal incidence, and the colour is that of its mirror reflection in daylight. They and ε are means over polarisations. The film is free-standing and has that mean ε, and the sunlight is AM1.5G. The sphere is far smaller than the wavelength, and a value for a range is a mean over photon energy. The dip is the lowest clear local minimum from 390 to 750 nm, and its place is only rough.", "The lowest plasmon is taken as the first energy at which ε₁ rises through zero with an ε₂ under 2, or under 5 if that zero is sharp. The strongest peak of energy loss can lie far higher. Over 8 eV ε₁ often grazes zero, so the plasmon can be many eV wide, and another zero could have counted. Its energy hasn't been tested against measurement."], "structure": {"cell": {"a": 3.27, "c": 15.972}, "sites": [["Sc", "2g", 0, 0, 0.1046], ["Sc", "2g", 0, 0, 0.3135], ["Pd", "1c", 0.5, 0.5, 0], ["Pd", "2h", 0.5, 0.5, 0.2107], ["Pd", "2h", 0.5, 0.5, 0.4123], ["Zn", "1b", 0, 0, 0.5]], "relaxed_in": "r²SCAN", "starting_structure": "a calculated one from the Alexandria database"}, "values": {"unscreened_plasma_energy_of_free_electrons_eV": 5.34, "least_unscreened_plasma_energy_over_polarisations_eV": 4.34, "polarisation_of_plasmon_and_onset": "across c", "lowest_plasmon_eV": 10.67, "interband_onset_eV": null, "reflectance_percent": {"450 nm": 30, "550 nm": 47, "633 nm": 51, "650 nm": 54}, "permittivity_at_633_nm": {"ε1": -3.4, "ε2": 8.2}, "dip_in_reflectance": {"wavelength_nm": 410, "reflectance_percent": 25}, "interband_ε2": {"0.5 eV": 72, "0.75 eV": 40, "1 eV": 21, "1.25 eV": 13, "1.5 eV": 9.3, "2 eV": 8.1, "3 eV": 5.1, "5 eV": 13}, "plasmonic_quality_−ε1/ε2_at_633_nm": 0.41, "colour_CIELAB": {"L*": 74, "a*": -3, "b*": 18, "C*": 19}, "sunlight_absorbed_by_an_opaque_piece_percent": 38, "daylight_through_a_10_nm_film_percent": 45, "width_of_hyperbolic_range_eV": 0.0, "absorption_of_a_small_sphere_in_water_um2_per_um3": {"400 to 700 nm": 29, "700 to 1350 nm": 6.6}, "mean_interband_ε2_from_800_to_2500_nm": 28}, "ground_state": {"method": "r²SCAN", "program": "dft", "energy_above_hull_meV_per_atom": 15, "magnetic_order": "none"}, "notes_on_the_results": {"notes": ["The free electrons' plasma energy is 5.34 eV (5.8 across c and 4.3 along c). The plasmon is given for light polarised across c, where the crystal conducts best. That polarisation's ε₁ first rises through zero at 2.69 eV, but with an ε₂ of 5.7 that is too damped to count as a plasmon. The lowest zero that is sharp, or has little loss, is the plasmon at 10.67 eV.", "Up to 8 eV, the mean ε₂ of the transitions between bands has a local peak of 16 at 4.7 eV. For light polarised across c, the ε₂ of the transitions between bands is already over 1 at 0.3 eV, the lowest energy that is looked at, so no onset is given. A clear window, in which it stays under 1 just above the plasmon, is looked for only where the plasmon lies under 5 eV.", "At 633 nm, by axis, ε is −2.5 + 9.2i across c and −5.2 + 6.3i along c. Depending on the polarisation, it reflects 47% across c and 58% along c, a contrast of 10 points by the unrounded values.", "Between 0.5 and 5 eV, a small sphere of it in water absorbs with its most prominent peak at 2.58 eV, where its cross-section for each volume is 38 μm² per μm³ and ε is −0.84 + 6.1i. The sphere's plasmon needs ε₁ near −3.5 and a small ε₂.", "From 4.72 eV to 4.83 eV, ε₁ is negative for one polarisation and positive for another. But to count as hyperbolic it has to be larger in size than ε₂ in both, and no such range is 0.05 eV wide. Within that stretch it comes nearest at 4.77 eV, where ε is −1.2 + 16i across c and 1.1 + 14i along c."]}, "run_times": {"this_property": ["r²SCAN single point with independent-particle optics (10 atoms, 507 k-points, 172 bands, k·p interpolation between the k-points): 2.0 min on 4 vCPUs (AMD EPYC)."]}}